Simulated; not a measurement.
{"material": "amorphous Sb₅₆Te₄₄", "nominal_atomic_percent": {"Sb": 56.0, "Te": 44.0}, "how_its_cells_were_made": "A learned potential (a NEP) cooled 6 melts of about 100 atoms (starting temperature 1200 K) at 0.7 to 6.3 K/ps, under 0.3 GPa, and another, PET-MAD, annealed them. VASP, in r²SCAN+rVV10 without spin, then relaxed each glass's atoms and volume at 0 K. The melts were cooled under a load, which was chosen to bring six trial glasses near their measured densities. So fast a quench leaves more disorder than a real glass has, and the composition may really crystallise or unmix.", "cell": "Number 5 of 6. One cell's values scatter about the glass's.", "atoms_in_the_cell": {"Sb": 56, "Te": 44}, "structure": {"method": "A learned potential's quench, last relaxed in r²SCAN+rVV10 by our DFT code.", "cubic_cell_side_angstrom": 15.194, "positions_angstrom": {"Sb": [[7.81, 11.05, 0.26], [7.33, 14.62, 5.41], [9.83, 5.21, 6.31], [8.8, 4.14, 2.37], [5.47, 0.66, 1.64], [10.09, 11.23, 8.99], [14.13, 5.92, 9.15], [7.65, 8.16, 7.33], [1.66, 15.07, 14.64], [10.02, 1.58, 1.67], [1.81, 1.36, 7.5], [5.67, 3.75, 6.17], [8.69, 0.65, 9.15], [11.8, 0.58, 5.38], [0.44, 2.27, 11.4], [1.75, 11.28, 8.3], [5.58, 5.4, 8.56], [7.73, 7.62, 11.34], [6.3, 14.4, 8.18], [6.2, 6.89, 1.05], [12.67, 12.48, 11.9], [12.77, 14.67, 1.47], [14.62, 10.95, 15.02], [3.47, 6.66, 11.29], [6.09, 0.4, 13.19], [7.79, 4.82, 14.95], [2.12, 9.7, 2.16], [4.72, 3.22, 10.28], [7.04, 11.88, 11.52], [3.16, 12.34, 2.76], [4.5, 11.33, 5.26], [8.67, 14.29, 13.75], [9.32, 13.72, 11.02], [2.4, 10.99, 11.14], [8.39, 5.88, 9.03], [10.21, 9.32, 14.88], [13.33, 14.44, 8.67], [1.0, 0.47, 3.57], [12.45, 6.67, 1.81], [3.98, 8.03, 3.71], [2.32, 7.52, 13.82], [14.8, 3.58, 0.2], [14.48, 4.86, 5.1], [12.05, 5.84, 12.49], [3.09, 5.29, 3.11], [9.44, 6.77, 13.52], [11.92, 7.5, 10.11], [0.26, 12.53, 12.7], [6.44, 8.88, 14.13], [7.34, 11.69, 5.38], [12.25, 11.82, 5.37], [13.54, 9.36, 11.52], [3.87, 9.39, 7.52], [11.94, 4.16, 8.56], [0.8, 10.49, 4.66], [4.69, 1.6, 7.89]], "Te": [[12.33, 0.03, 11.29], [13.48, 9.8, 3.68], [1.65, 3.65, 9.17], [3.83, 5.64, 0.1], [12.07, 12.24, 15.0], [1.02, 14.67, 9.51], [2.98, 4.65, 5.99], [0.18, 4.81, 12.75], [7.56, 6.46, 5.03], [11.85, 4.82, 3.98], [10.94, 13.4, 3.41], [6.13, 3.49, 2.53], [2.38, 1.84, 1.47], [4.6, 13.09, 0.5], [3.26, 13.26, 6.9], [13.71, 7.14, 6.66], [1.92, 8.06, 5.75], [9.87, 1.64, 14.03], [4.77, 9.0, 10.45], [14.23, 1.06, 14.19], [3.82, 9.85, 14.47], [13.49, 2.1, 7.41], [13.18, 11.47, 9.07], [5.87, 5.58, 12.34], [13.68, 8.27, 14.24], [14.21, 13.89, 5.72], [8.08, 14.75, 1.99], [4.84, 13.7, 11.54], [11.05, 3.51, 11.16], [9.17, 2.55, 5.9], [10.27, 9.2, 6.96], [4.75, 0.08, 4.36], [11.96, 4.31, 0.23], [0.15, 13.4, 2.01], [7.2, 10.19, 2.91], [0.88, 8.64, 10.49], [6.98, 11.25, 8.73], [2.9, 1.7, 12.73], [10.39, 14.05, 7.24], [0.39, 6.19, 2.8], [9.92, 9.91, 11.54], [7.25, 2.2, 11.3], [13.87, 1.92, 3.09], [10.0, 8.06, 2.22]]}}, "density": {"method": "The volume that VASP's r²SCAN+rVV10 gave after the learned potential's quench.", "known_error": "It was about 4% under the measured density in 32 chalcogenide glasses and films.", "g_per_cm3": 5.89}, "thermal_conductivity": {"method": "Calculated by the harmonic theory of Allen and Feldman, in r²SCAN+rVV10 without spin, by our plane-wave PAW DFT code. That relaxed the cell's atoms again at its volume, to 0.003 eV/Å, and found its force constants by perturbation theory, at 300 eV and Γ. They were interpolated to 4×4×4 wavevectors. The long-ranged forces of the Born charges are left out in this cell, where the filled and empty levels at that k-point, which may be a defect's, lie within 0.5 eV, and the levels there are smeared by 0.05 eV. A mode's diffusivity sums its couplings to the others by the heat flux, and we gave that sum's delta function a Gaussian's standard deviation of 0.26 meV, which is four spacings of the lower half of the modes. The modes have Bose–Einstein statistics, and the structure is frozen at every temperature. Anharmonicity, the long free paths of sound waves, any electrons' heat and a film's interfaces are left out.", "known_error": "It usually reads low, and it failed its check on changes. For about 35 chalcogenide glasses and films at room temperature, it gave a median of about 0.75 of the measured value, and 0.6 to 1.15 for eight in ten. Most bulk selenides read about 0.7, as did Ge₂Sb₂Te₅, the best-measured film, while one laboratory's films and two Te-rich glasses mostly read high. It followed the changes among bulk Ge–Ga–Se glasses, but among like tellurides it did worse than assuming none. Other temperatures are unchecked, and many such glasses soften or crystallise below 600 K.", "at_300_k_w_per_m_k": 0.156, "along_x_y_and_z_at_300_k_w_per_m_k": [0.15, 0.148, 0.169], "by_temperature_w_per_m_k": {"100 K": 0.145, "150 K": 0.152, "200 K": 0.154, "250 K": 0.155, "300 K": 0.156, "400 K": 0.156, "500 K": 0.157, "600 K": 0.157}}, "notes_on_the_results": {"remarks": ["5 of the 6 melts showed Bragg peaks at first, and ended amorphous only when cooled again, faster."]}, "run_times": ["r²SCAN+rVV10 relaxation, perturbation theory and Allen–Feldman sums in our DFT code (100 atoms): 3,234 s on 16 vCPUs (AMD EPYC)."]}